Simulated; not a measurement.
{"formula": "Sr6Te3SeS2", "space_group": "C2/m", "property": "surface energy and band edges", "of": {"face": "(1 3 1)", "termination": "Sr6Te3SeS2, with Sr6Te3SeS2 at 3.19 Å beneath it as cut"}, "method": {"name": "r²SCAN+rVV10 on a slab, with HSE06 for the band edges that are marked so", "program": "dft", "known_error": "In our tests on ten faces, ionisation energies were on average 0.4 eV off in HSE06 and 0.8 in r²SCAN, and up to 1.1 and 1.7 too low (MgO), and seven faces' affinities 0.3 and 0.4 eV off on average, and up to 0.9 and 1.2; the surface energy is untested."}, "notes": ["The cut breaks 4.9 Sr–Te (3.26 to 3.30 Å), 3.3 Sr–S (3.08 Å) and 1.6 Sr–Se (3.14 Å) bonds per nm², for the two new faces together.", "The slab is bare and stoichiometric. A learned potential (PET-OMat) chose its cut and starting positions, from which r²SCAN+rVV10 relaxed it, with its middle held. A reconstruction may have been missed.", "The remaining notes are on the crystal's structure and ground state.", "The gap in r²SCAN+rVV10 is typically 20 to 30% too narrow, by our tests.", "With spin–orbit coupling a gap in r²SCAN+rVV10 is usually too narrow, so it needn't be nearer the real one than the gap without."], "structure": {"cell": {"a": 7.793, "b": 13.497, "c": 7.841, "beta": 109.35}, "sites": [["Sr", "4i", 0.2371, 0, 0.7283], ["Sr", "8j", 0.246, 0.3304, 0.7295], ["Te", "2a", 0, 0, 0], ["Te", "4g", 0, 0.3351, 0], ["Se", "2d", 0, 0.5, 0.5], ["S", "4h", 0, 0.1668, 0.5]], "relaxed_in": "r²SCAN+rVV10", "starting_structure": "a calculated one from the Alexandria database", "slab": {"atoms": 72, "thickness_A": 19.1, "surface_cell": {"a": 10.1, "b": 12.76, "gamma": 71.3}}}, "values": {"surface_energy_J_per_m2": 0.46, "ionisation_energy_eV": 4.45, "electron_affinity_eV": 2.42, "ionisation_energy_hse06_eV": 4.65, "electron_affinity_hse06_eV": 2.21, "gap_at_face_eV": 2.03, "tensile_surface_stress_averaged_over_directions_N_per_m": 0.8, "outer_atoms_move_out_from_slab_middle_A": {"Sr": -0.07, "Te": 0.18, "S": -0.12, "Se": -0.03}}, "ground_state": {"method": "r²SCAN+rVV10", "program": "dft", "energy_above_hull_meV_per_atom": 35, "magnetic_order": "none"}, "notes_on_the_results": {"notes": ["The values leave out spin–orbit coupling, which takes the crystal's gap from 2.03 to 1.79 eV, and can move both band edges."]}, "run_times": {"this_property": ["The learned potential PET-OMat, first guess at the structure, which DFT may not use (12 atoms): 13 s on 4 vCPUs (AMD EPYC).", "The learned potential PET-OMat, screening and relaxations of candidate slabs, 3 runs (at most 128 atoms): from 41 s (1 face) to 4.0 min (17 faces) on 16 vCPUs, summing to 5.6 min.", "r²SCAN+rVV10 relaxation in a fixed cell, 6 runs (cell with vacuum, 4 steps): from 13 s (24 atoms, 9 k-points) to 61 s (72 atoms, 4 k-points) on 16 vCPUs, summing to 4.2 min.", "r²SCAN+rVV10 single point, 8 runs (cell with vacuum): from 12 s (24 atoms, 9 k-points) to 1.9 min (72 atoms, 4 k-points) on 16 vCPUs, summing to 5.1 min.", "r²SCAN+rVV10 single point, 4 runs: from 13 s (24 atoms, 4 k-points, cell with vacuum) to 26 s (12 atoms, 36 k-points) on 4 vCPUs, summing to 83 s.", "r²SCAN+rVV10 single point with band energies, 3 runs (cell with vacuum): from 51 s (36 atoms, 9 k-points, bands at 20 k-points) to 2.8 min (72 atoms, 4 k-points, bands at 14 k-points) on 16 vCPUs (Intel Xeon), summing to 6.1 min.", "r²SCAN+rVV10 single point with band energies (12 atoms, 3×3×3 k-mesh, bands at 1 k-point): 13 s on 4 vCPUs (Intel Xeon).", "HSE06 single point with band energies (12 atoms, 3×3×3 k-mesh, bands at 4 k-points): 18 s on 16 vCPUs (AMD EPYC).", "HSE06 single point, 3 runs (cell with vacuum): from 50 s (24 atoms, 4 k-points) to 2.5 min (48 atoms, 2 k-points) on 16 vCPUs (Intel Xeon), summing to 4.9 min.", "Together these used 7.1 vCPU-hours.", "These runs were for 3 cuts of its faces together."]}}